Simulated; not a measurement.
{"formula": "Rh2Ge3S3", "space_group": "R-3", "property": "spin–orbit splittings at the band edges", "method": {"name": "r²SCAN with spin–orbit coupling", "program": "dft", "known_error": "In our tests on 11 semiconductors with no atom heavier than tellurium, r²SCAN's split-off energies were typically 5% under the measured ones (in Carrier and Wei, arXiv:cond-mat/0403409), while its gaps are usually too narrow, and its spin splittings have had only one test against measurement (Sakano et al., arXiv:1205.3005)."}, "notes": ["The bands, and so the gap, were made self-consistent with spin–orbit coupling, with no atom moved.", "The crystal has an inversion, which with time reversal keeps every level twofold, so no band's spins are split.", "Coordinates of k are in the reciprocal axes of the conventional cell."], "structure": {"cell": {"a": 11.743, "c": 14.449}, "sites": [["Rh", "6c", 0, 0, 0.2489], ["Rh", "18f", 0.0007, 0.4988, 0.7527], ["Ge", "18f", 0.0173, 0.1801, 0.3392], ["Ge", "18f", 0.0564, 0.599, 0.6018], ["S", "18f", 0.0259, 0.1883, 0.8339], ["S", "18f", 0.0501, 0.5959, 0.0953]], "relaxed_in": "r²SCAN", "starting_structure": "a calculated one from the Materials Project"}, "values": {"r²SCAN_gap_without_the_coupling_eV": 0.76, "r²SCAN_gap_with_the_coupling_eV": 0.76, "valence_top_at": "Γ", "conduction_bottom_at": "near k = (0.37, −0.19, 0.5)", "valence_spin_splitting_meV": 0, "valence_spin_splitting_coefficient_α_eV_Å": 0, "conduction_spin_splitting_meV": 0, "conduction_spin_splitting_coefficient_α_eV_Å": 0}, "ground_state": {"method": "r²SCAN", "program": "dft", "energy_above_hull_meV_per_atom": 0, "magnetic_order": "none"}, "notes_on_the_results": {"notes": ["Without the coupling, neither edge is a threefold level that lies clear of the other bands, so no split-off energy is given.", "The remaining notes are on the crystal's structure and ground state.", "At its size, the gap in r²SCAN is typically 20 to 40% too narrow, by our tests, and can be under half the real one."]}, "run_times": {"this_property": ["r²SCAN+SOC single point with band energies (32 atoms, 32 k-points, with a search for the band edges over many further k-points): 44 s on 16 vCPUs (AMD EPYC)."]}}